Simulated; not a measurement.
{"formula": "K2MnSe2", "space_group": "Ibam", "property": "electronic permittivity and Born charges", "method": {"name": "HSE06 perturbation theory, with the ions held, on the structure from r²SCAN+rVV10, in its magnetic order", "program": "dft", "known_error": "In our tests of HSE06 on 15 magnetic insulators, beside four in which it gave no value or didn't finish, the electronic permittivity was typically 6% from the measured one, and no crystal's mean error was much over 10%, except in two compounds of Eu, whose values were 20 and 51% too high."}, "notes": ["The indices and the reflectance, at normal incidence, hold well below the gap and above the vibrations, and the polarisability is by Clausius and Mossotti's relation. A single permittivity is a mean over directions, and the single index and the reflectance follow from the mean electronic permittivity. The principal indices are listed lowest first, and the birefringence is their spread.", "Tensors have x along a and y in the plane of a and b, and a Born tensor is that of the atom at its site's listed position, with a row for each direction of the field.", "The structure's stability wasn't tested in HSE06.", "The remaining notes are on the crystal's structure and ground state.", "Without a U, the gap in r²SCAN+rVV10 of a compound with moments on an open d shell can be several times too narrow.", "r²SCAN+rVV10 can choose the wrong magnetic order, or give one to a crystal that really has none."], "caution": "Some of these results are doubtful; see the notes after them.", "structure": {"cell": {"a": 7.065, "b": 13.13, "c": 6.327}, "sites": [["K", "8j", 0.1634, 0.3543, 0], ["Mn", "4a", 0, 0, 0.25], ["Se", "8j", 0.1981, 0.1061, 0]], "relaxed_in": "r²SCAN+rVV10", "starting_structure": "a measured one from the Crystallography Open Database"}, "values": {"electronic_permittivity": 3.81, "refractive_index": 1.95, "principal_refractive_indices": [1.894, 1.908, 2.052], "birefringence": 0.158, "reflectance_below_the_gap": 0.104, "electronic_polarisability_Å3_per_formula_unit": 17.0, "electronic_permittivity_tensor": [[3.64, 0, 0], [0, 3.59, 0], [0, 0, 4.21]], "born_charges_e": [{"site": "K", "mean": 1.15, "tensor": [[1.19, 0.19, 0], [0.06, 1.17, 0], [0, 0, 1.09]]}, {"site": "Mn", "mean": 1.46, "tensor": [[1.16, 0, 0], [0, 1.09, 0], [0, 0, 2.14]]}, {"site": "Se", "mean": -1.88, "tensor": [[-1.77, -0.53, 0], [-0.51, -1.71, 0], [0, 0, -2.16]]}]}, "ground_state": {"method": "r²SCAN+rVV10", "program": "dft", "energy_above_hull_meV_per_atom": 0, "magnetic_order": "antiferromagnetic"}, "notes_on_the_results": {"notes": ["Those differ slightly, which adds to the error of any difference between the runs, and can by itself fail a check.", "The field's k-mesh was a little too coarse. So HSE06's response is corrected by half of the change that PBEsol+U shows from that mesh to a converged one, since HSE06's electronic permittivity changed by about that share in our tests. Uncorrected, the mean electronic permittivity is 3.78."]}, "run_times": {"this_property": ["HSE06 single point (10 atoms, 16 k-points, spin-polarised): 28 s on 16 vCPUs (AMD EPYC).", "HSE06 DFPT permittivity and Born charges with their ground state (10 atoms, 16 k-points, spin-polarised): 23 min on 32 vCPUs (AMD EPYC).", "PBEsol+U single point, 2 runs (10 atoms, spin-polarised): 16 s (32 k-points) and 36 s (128 k-points) on 4 vCPUs (AMD EPYC).", "PBEsol+U single point with band energies (10 atoms, 128 k-points, bands at 60 k-points, spin-polarised): 20 s on 16 vCPUs (AMD EPYC).", "PBEsol+U single point with band energies (10 atoms, 128 k-points, bands at 11 k-points, spin-polarised): 31 s on 4 vCPUs (AMD EPYC).", "PBEsol+U DFPT permittivity and Born charges with their ground state (10 atoms, 16 k-points, spin-polarised): 3.0 min on 4 vCPUs (AMD EPYC).", "PBEsol+U DFPT permittivity and Born charges with their ground state (10 atoms, 48 k-points, further k-points of its own for the field's response, spin-polarised): 39 s on 16 vCPUs (AMD EPYC).", "Together these used 13 vCPU-hours."]}}